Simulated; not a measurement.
{"formula": "Zn7Ga3", "space_group": "C2/m", "property": "optical response and colour of a metal", "method": {"name": "r²SCAN", "program": "dft", "known_error": "In our tests on 21 metals, its reflectance near 633 nm missed the measured one by 4 percentage points in the median, but by 19 to 28 in copper, TiN and AuAl₂, and in an earlier test by 38 in VN."}, "notes": ["The spectrum is that of independent particles, without local fields or spin–orbit coupling. The free electrons' damping isn't calculated, but taken as 0.1 eV. The transitions between bands are smeared by 0.1 eV, and their lifetimes, which would smooth peaks and dips, are left out.", "A reflectance is a flat surface's at normal incidence, and the colour is that of its mirror reflection in daylight. They and ε are means over polarisations. The film is free-standing and has that mean ε, and the sunlight is AM1.5G. The sphere is far smaller than the wavelength, and a value for a range is a mean over photon energy.", "The lowest plasmon is taken as the first energy at which ε₁ rises through zero with an ε₂ under 2, or under 5 if that zero is sharp. The strongest peak of energy loss can lie far higher. Over 8 eV ε₁ often grazes zero, so the plasmon can be many eV wide, and another zero could have counted. Its energy hasn't been tested against measurement."], "values": {"unscreened_plasma_energy_of_free_electrons_eV": 8.42, "least_unscreened_plasma_energy_over_polarisations_eV": 6.49, "polarisation_of_plasmon_and_onset": "in the direction in which the crystal conducts best", "lowest_plasmon_eV": 13.12, "interband_onset_eV": null, "reflectance_percent": {"450 nm": 80, "550 nm": 78, "633 nm": 76, "650 nm": 75}, "permittivity_at_633_nm": {"ε1": -19, "ε2": 41}, "interband_ε2": {"0.5 eV": 85, "0.75 eV": 43, "1 eV": 30, "1.25 eV": 27, "1.5 eV": 28, "2 eV": 39, "3 eV": 16, "5 eV": 2.1}, "plasmonic_quality_−ε1/ε2_at_633_nm": 0.47, "colour_CIELAB": {"L*": 91, "a*": 0, "b*": -2, "C*": 2}, "sunlight_absorbed_by_an_opaque_piece_percent": 21, "daylight_through_a_10_nm_film_percent": 9, "width_of_hyperbolic_range_eV": 0.0, "absorption_of_a_small_sphere_in_water_um2_per_um3": {"400 to 700 nm": 5.6, "700 to 1350 nm": 2.5}, "mean_interband_ε2_from_800_to_2500_nm": 37}, "structure": {"cell": {"a": 16.848, "b": 3.788, "c": 4.978, "beta": 98.65}, "sites": [["Zn", "2a", 0, 0, 0], ["Zn", "4i", 0.2016, 0, 0.6021], ["Zn", "4i", 0.4003, 0, 0.6978], ["Zn", "4i", 0.404, 0, 0.202], ["Ga", "2c", 0, 0, 0.5], ["Ga", "4i", 0.191, 0, 0.0953]], "relaxed_in": "r²SCAN", "starting_structure": "a calculated one from the Alexandria database"}, "ground_state": {"method": "r²SCAN", "program": "dft", "energy_above_hull_meV_per_atom": 57, "magnetic_order": "none"}, "notes_on_the_results": {"notes": ["The free electrons' plasma energy is 8.42 eV (9.2 along b, 9.2 nearly perpendicular to the bc plane and 6.5 at 6° from c). The plasmon is given for light polarised in the direction in which the crystal conducts best. With the transitions between bands, the lowest plasmon lies at 13.12 eV, where that polarisation's ε₁ rises through zero and ε₂, with the free electrons' part, is 0.50.", "Up to 8 eV, the mean ε₂ of the transitions between bands has a local peak of 42 at 1.8 eV. For light polarised in the direction in which the crystal conducts best, the ε₂ of the transitions between bands is already over 1 at 0.3 eV, the lowest energy that is looked at, so no onset is given. A clear window, in which it stays under 1 just above the plasmon, is looked for only where the plasmon lies under 5 eV.", "At 633 nm, by axis, ε is −35 + 35i along b, −29 + 29i perpendicular to the bc plane and 6.8 + 58i along c. Depending on the polarisation, the reflectance runs from 68 to 81%, a contrast of 13 points.", "The absorption of a small sphere of it in water has no strong, clear peak between 0.5 and 5 eV, but rises to 48 μm² per μm³ by 5 eV. The sphere's plasmon needs ε₁ near −3.5 and a small ε₂.", "From 1.19 eV to 2.06 eV, ε₁ is negative for one polarisation and positive for another. But to count as hyperbolic it has to be larger in size than ε₂ in both, and no such range is 0.05 eV wide. Within that stretch it comes nearest at 1.52 eV, where ε is −37 + 28i perpendicular to the bc plane and 23 + 31i along c."]}, "run_times": {"this_property": ["r²SCAN single point with independent-particle optics (10 atoms, 405 k-points, 112 bands, k·p interpolation between the k-points): 54 s on 16 vCPUs (AMD EPYC)."]}}